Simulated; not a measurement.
{"formula": "CaF2", "space_group": "Fm-3m", "property": "a dopant's or impurity's charge states, levels and formation energy", "of": {"defect": "S on F's site"}, "series": ["Guests on F's site in CaF2 (Fm-3m)", "S on F's site in different crystals"], "results": {"r²SCAN": {"method": {"name": "r²SCAN supercell at one k-point, searched from several starting structures in PBEsol, corrected for its size, and set against HSE06's band edges, with the energies of the states that are stable or nearly so from a larger supercell of 117 atoms", "program": "VASP 6.6.1 for the supercells and the alignment of the band edges, and our DFT code for the host's permittivities, gap in HSE06 and competing phases, with our own scripts for the search, the relaxations and the size correction", "known_error": "As it's run here, 23 levels of single acceptors were 0.20 eV from measured ones on average, or 48% of their mean depth, and mostly too deep. It gave no value for 1 more, which may be the harder ones. The tests of the method as it's run here weren't blind: the calculation, and our rules for which values count, were refined after results on those cases had been seen, though nothing was fitted to them. With earlier builds and no larger supercell, a blind test missed our pass mark on 15 acceptors, whose depths were 0.20 eV from measured ones on average (75% of the mean depth), and mostly too large. Formation energies were checked only for 8 interstitial 3d metals in Si, and were 0.43 eV (16%) from measured ones on average, and mostly too low.", "formation_energies": "They are VASP's, all lowered by 0.14 eV, which is our DFT code's difference from it on single points at a charge of 0, each with its own elements. That is because VASP's PAW files here are lighter. At a charge of +5 the shifted energy still lies about 0.40 eV above our DFT code's."}, "values": {"host_band_gap_in_HSE06_eV": 9.44, "stable_charges": [5, 3, 2, 1, 0, -1], "further_charges_may_be_stable": true, "transition_levels": [{"charges": "+5/+3", "above_valence_band_eV": 1.04, "below_conduction_band_eV": 8.41}, {"charges": "+3/+2", "above_valence_band_eV": 2.44, "below_conduction_band_eV": 7.01}, {"charges": "+2/+1", "above_valence_band_eV": 2.61, "below_conduction_band_eV": 6.84}, {"charges": "+1/0", "above_valence_band_eV": 3.66, "below_conduction_band_eV": 5.79}, {"charges": "0/-1", "above_valence_band_eV": 4.84, "below_conduction_band_eV": 4.61}], "formation_energy_with_fermi_level_at_valence_band_top_eV": {"+5": -7.2, "+4": -6.05, "+3": -5.12, "+2": -2.69, "+1": -0.08, "0": 3.58, "-1": 8.41}, "formation_energy_with_fermi_level_in_mid_gap_eV": 3.58, "growth_for_these_energies": {"favours_the_defect": "most", "chemical_potentials_from_elements_at_0_K_eV": {"S": 0.0, "F": -3.91}, "in_equilibrium_with": ["elemental S", "solid CaS from the Materials Project"]}, "unpaired_electrons": {"+5": 0, "+3": 0, "+2": 1, "+1": 0, "0": 1, "-1": 0}, "capture_of_a_carrier": {"charge_before": -1, "captures": "hole", "zero_phonon_line_eV": 4.84, "relaxation_energy_eV": 1.42, "mean_phonon_energy_meV": 46, "huang_rhys_factor": 30.7, "classical_barrier_to_nonradiative_capture_eV": 2.06, "emission_peak_if_radiative_eV": 3.42, "emission_width_at_300_K_eV": 0.71}}, "bader_charges": {"method": "Bader's partition of r²SCAN's density in our DFT code, on VASP's structures and spins, in units of e. They are usually much smaller than formal charges.", "by_the_cell's_charge": {"+5": {"guest": 2.33, "atom_that_it_replaces": -0.85, "nearest_neighbours": [{"element": "F", "count": 3, "mean_charge": -0.65, "in_the_perfect_crystal": -0.85}]}, "+3": {"guest": 1.02, "atom_that_it_replaces": -0.85, "nearest_neighbours": [{"element": "F", "count": 4, "mean_charge": -0.68, "in_the_perfect_crystal": -0.85}]}, "+2": {"guest": 0.45, "atom_that_it_replaces": -0.85, "nearest_neighbours": [{"element": "F", "count": 2, "mean_charge": -0.68, "in_the_perfect_crystal": -0.85}]}, "+1": {"guest": -0.15, "atom_that_it_replaces": -0.85, "nearest_neighbours": [{"element": "F", "count": 2, "mean_charge": -0.72, "in_the_perfect_crystal": -0.85}]}, "0": {"guest": -0.72, "atom_that_it_replaces": -0.85, "nearest_neighbours": [{"element": "Ca", "count": 4, "mean_charge": 1.65, "in_the_perfect_crystal": 1.69}, {"element": "F", "count": 6, "mean_charge": -0.84, "in_the_perfect_crystal": -0.85}]}, "−1": {"guest": -1.35, "atom_that_it_replaces": -0.85, "nearest_neighbours": [{"element": "Ca", "count": 4, "mean_charge": 1.63, "in_the_perfect_crystal": 1.69}, {"element": "F", "count": 6, "mean_charge": -0.85, "in_the_perfect_crystal": -0.85}]}}}, "second_code": {"method": "Our DFT code repeated the stable states in r²SCAN as single points on VASP's structures and spins, with its own PAW files and its own energies of the elements. It then searched each for a lower electronic state, with the spin free and the atoms held. The structures, the band edges, any change in a larger supercell and any hydrogen-like estimate are taken from the first calculation, so those aren't checked.", "levels_above_valence_band": {"(+5/+3)": {"VASP_eV": 1.04, "dft_eV": 1.15, "difference_as_percent_of_the_gap": 1.2}, "(+3/+2)": {"VASP_eV": 2.44, "dft_eV": 2.56, "difference_as_percent_of_the_gap": 1.2}, "(+2/+1)": {"VASP_eV": 2.61, "dft_eV": 2.6, "difference_as_percent_of_the_gap": -0.1}, "(+1/0)": {"VASP_eV": 3.66, "dft_eV": 3.72, "difference_as_percent_of_the_gap": 0.7}, "(0/−1)": {"VASP_eV": 4.84, "dft_eV": 4.77, "difference_as_percent_of_the_gap": -0.7}}, "formation_energy_from_the_elements_in_mid_gap": {"VASP_eV": 7.63, "dft_eV": 7.49, "difference_as_percent": -1.9}, "search_by_charge": {"+5": "It found no state more than 0.05 eV lower.", "+3": "It found no state more than 0.05 eV lower.", "+2": "It found no state more than 0.05 eV lower.", "+1": "It found no state more than 0.05 eV lower.", "0": "It found no state more than 0.05 eV lower.", "−1": "It found no state more than 0.05 eV lower."}}, "g0w0": {"method": "Our DFT code ran G₀W₀ from r²SCAN, without spin–orbit coupling, on the host's own cell, with a k-mesh of 4×4×4, and on the defect's closed shells, with the supercell's 60 sites and one k-point. A closed shell's quasiparticle gives the level with the atoms held, and our own code corrects that for the cell's size, taking its charge as a point. VASP's energy of the relaxation that follows is added where an electron leaves, and subtracted where one arrives. A level that takes several electrons at once is the mean of its steps. These levels weren't converged in the cell's size or checked against measurements, and a d or f level can depend strongly on the functional from which G₀W₀ starts.", "host's_gap_eV": 11.57, "levels": {"(+5/+3)": {"r²SCAN's_level_as_percent_of_HSE06's_gap": 11, "G₀W₀'s_level_above_its_valence_band_eV": 1.99, "as_percent_of_its_gap": 17, "steps": [{"from_charge": 5, "to_charge": 4, "G₀W₀'s_level_with_the_atoms_held_eV": 6.03, "r²SCAN's_relaxation_energy_eV": 3.58, "change_in_a_larger_supercell_eV": -0.1}, {"from_charge": 3, "to_charge": 4, "G₀W₀'s_level_with_the_atoms_held_eV": -0.01, "r²SCAN's_relaxation_energy_eV": 1.81, "change_in_a_larger_supercell_eV": -0.18}]}, "(+3/+2)": {"r²SCAN's_level_as_percent_of_HSE06's_gap": 26, "G₀W₀'s_level_above_its_valence_band_eV": 3.77, "as_percent_of_its_gap": 33, "steps": [{"from_charge": 3, "to_charge": 2, "G₀W₀'s_level_with_the_atoms_held_eV": 7.82, "r²SCAN's_relaxation_energy_eV": 4.01, "change_in_a_larger_supercell_eV": -0.04}]}, "(+2/+1)": {"r²SCAN's_level_as_percent_of_HSE06's_gap": 28, "G₀W₀'s_level_above_its_valence_band_eV": 3.79, "as_percent_of_its_gap": 33, "steps": [{"from_charge": 1, "to_charge": 2, "G₀W₀'s_level_with_the_atoms_held_eV": 2.22, "r²SCAN's_relaxation_energy_eV": 1.65, "change_in_a_larger_supercell_eV": -0.08}]}, "(+1/0)": {"r²SCAN's_level_as_percent_of_HSE06's_gap": 39, "G₀W₀'s_level_above_its_valence_band_eV": 5.05, "as_percent_of_its_gap": 44, "steps": [{"from_charge": 1, "to_charge": 0, "G₀W₀'s_level_with_the_atoms_held_eV": 8.92, "r²SCAN's_relaxation_energy_eV": 3.86, "change_in_a_larger_supercell_eV": -0.01}]}, "(0/−1)": {"r²SCAN's_level_as_percent_of_HSE06's_gap": 51, "G₀W₀'s_level_above_its_valence_band_eV": 6.34, "as_percent_of_its_gap": 55, "steps": [{"from_charge": -1, "to_charge": 0, "G₀W₀'s_level_with_the_atoms_held_eV": 4.88, "r²SCAN's_relaxation_energy_eV": 1.42, "change_in_a_larger_supercell_eV": 0.04}]}}}}, "HSE06": {"method": {"name": "HSE06 supercell at one k-point, with the atoms relaxed from where r²SCAN left them after a search in PBEsol, and also from where the other hybrid did, and corrected for its size, with r²SCAN's changes of energy in a larger supercell of 117 atoms", "program": "Our DFT code, after the semilocal runs in VASP 6.6.1, with our own scripts for the search, the relaxations and the size correction", "known_error": "As it's run here, 22 levels of single acceptors were 0.12 eV from measured ones on average, or 29% of their mean depth. It gave no value for 2 more, which may be the harder ones. The tests of the method as it's run here weren't blind: the calculation, and our rules for which values count, were refined after results on those cases had been seen, though nothing was fitted to them."}, "values": {"host_band_gap_eV": 9.44, "stable_charges": [5, 3, 1, 0, -1], "further_charges_may_be_stable": true, "transition_levels": [{"charges": "+5/+3", "above_valence_band_eV": 1.19, "below_conduction_band_eV": 8.26}, {"charges": "+3/+1", "above_valence_band_eV": 2.66, "below_conduction_band_eV": 6.79}, {"charges": "+1/0", "above_valence_band_eV": 3.95, "below_conduction_band_eV": 5.49}, {"charges": "0/-1", "above_valence_band_eV": 4.78, "below_conduction_band_eV": 4.66}], "capture_of_a_carrier": {"charge_before": -1, "captures": "hole", "zero_phonon_line_eV": 4.78, "relaxation_energy_eV": 1.46, "mean_phonon_energy_meV": 47, "huang_rhys_factor": 31.3, "classical_barrier_to_nonradiative_capture_eV": 1.89, "emission_peak_if_radiative_eV": 3.32, "emission_width_at_300_K_eV": 0.73}}}, "DD-RSH-CAM": {"method": {"name": "DD-RSH-CAM supercell at one k-point, with the atoms relaxed from where r²SCAN left them after a search in PBEsol, and also from where the other hybrid did, and corrected for its size, with r²SCAN's changes of energy in a larger supercell of 117 atoms", "program": "Our DFT code, after the semilocal runs in VASP 6.6.1, with our own scripts for the search, the relaxations and the size correction", "known_error": "As it's run here, 20 levels of single acceptors were 0.53 eV from measured ones on average, or 122% of their mean depth, and mostly too deep. We count that as a miss. It gave no value for 4 more, which may be the harder ones. The tests of the method as it's run here weren't blind: the calculation, and our rules for which values count, were refined after results on those cases had been seen, though nothing was fitted to them."}, "values": {"host_band_gap_eV": 13.34, "stable_charges": [5, 3, 1, 0, -1], "further_charges_may_be_stable": true, "transition_levels": [{"charges": "+5/+3", "above_valence_band_eV": 3.98, "below_conduction_band_eV": 9.36}, {"charges": "+3/+1", "above_valence_band_eV": 5.32, "below_conduction_band_eV": 8.02}, {"charges": "+1/0", "above_valence_band_eV": 6.58, "below_conduction_band_eV": 6.76}, {"charges": "0/-1", "above_valence_band_eV": 7.58, "below_conduction_band_eV": 5.76}], "capture_of_a_carrier": {"charge_before": -1, "captures": "hole", "zero_phonon_line_eV": 7.58, "relaxation_energy_eV": 1.48, "mean_phonon_energy_meV": 49, "huang_rhys_factor": 30.5, "classical_barrier_to_nonradiative_capture_eV": 6.26, "emission_peak_if_radiative_eV": 6.1, "emission_width_at_300_K_eV": 0.74}}}}, "agreement": "The functionals r²SCAN, HSE06 and DD-RSH-CAM agree that this defect can turn positive (a donor level) or negative (an acceptor level), but not on its charges: in r²SCAN it is stable at a charge of +5, +3, +2, +1, 0 and −1; in HSE06 and DD-RSH-CAM at +5, +3, +1, 0 and −1. A level counts here however deep it is, and needn't dope the crystal. Further charges may be stable in each. Of the levels that can be compared, (+5/+3) differs most: r²SCAN, HSE06 and DD-RSH-CAM put it 11%, 13% and 30% of the way up their gaps, and differ by 19% of the gap. These results aren't independent: the hybrids start from r²SCAN's structures and spins, or from each other's, and try no other charge, and r²SCAN takes HSE06's band edges. At a charge of +1 the two hybrids ended in different structures. Each tried the other's only where its notes say so, and no value of r²SCAN's comes from either.", "formation_energy_from_the_elements_in_mid_gap": {"about": "The guest comes from its element at 0 K, and any atom that it replaces returns to its own, so no compound limits their chemical potentials. The Fermi level is in the middle of HSE06's gap, and each method has its own lowest charge there. The elements have r²SCAN's structures and magnetic orders in each method, but for weak moments and moves worth under 0.05 eV, and any change that r²SCAN found in a larger supercell is added in each. Unless it's noted otherwise, the r²SCAN and rev-vdW-DF2 values are VASP's, shifted by our DFT code's difference from it on single points in r²SCAN. The HSE06 value comes from the same code and supercells as its levels, with no dispersion forces. The rev-vdW-DF2 value comes from single points in VASP on r²SCAN's structures and spins, at each charge within 0.5 eV of the lowest in r²SCAN. HSE06's and rev-vdW-DF2's formation energies haven't been checked against measurements.", "r²SCAN": {"program": "VASP, shifted towards our DFT code", "charge": 0, "energy_eV": 7.49}, "HSE06": {"program": "our DFT code", "charge": 0, "energy_eV": 7.5, "by_charge_with_fermi_level_at_valence_band_top_eV": {"+5": -4.15, "+3": -1.77, "+1": 3.54, "0": 7.5, "−1": 12.28}}, "rev-vdW-DF2": {"program": "VASP, shifted towards our DFT code", "charge": 0, "energy_eV": 7.35}, "agreement": {"on_the_sign": "they agree", "spread_eV": 0.15, "spread_as_percent_of_the_mean_size": 2}}, "explaining_quantities": {"about": "These are for the first supercell, and the charges that came out stable, except those whose energy is only an estimate. Each functional relaxes from the last one's structure, and stops once it's predicted to gain under 8 meV more (16 in r²SCAN, after its first step), so distances may be a few hundredths of an Å off its own minimum, or still the last one's. One k-point can split bonds that should be equal, by as much as 6% for a soft centre in a narrow gap, and so a splitting of that size doesn't show a real distortion. A guest's move off its site may be false too. Orbitals are Kohn–Sham ones at the supercell's one k-point, which misses the band edges, and count from that functional's own valence-band top with no correction for the cell's charge, so they aren't transition levels. The nearest atoms needn't all be bonded.", "host_band_edges_on_r²SCAN's_structure_with_the_mean_potentials_aligned": {"r²SCAN": {"valence_band_top_eV": 0.0, "conduction_band_bottom_eV": 8.04}, "HSE06": {"valence_band_top_eV": -1.04, "conduction_band_bottom_eV": 8.41}}, "host_static_permittivity_in_r²SCAN_principal_values": [7.2, 7.2, 7.2], "r²SCAN": {"moments_and_shares": "within VASP's atomic spheres", "nearest_atoms_of_the_replaced_atom_Å": {"Ca": [2.35, 2.35, 2.35, 2.35], "F": [2.72, 2.72, 2.72, 2.72, 2.72, 2.72]}, "by_charge": {"+5": {"nearest_atoms_Å": {"F": [1.65, 1.67, 1.67, 2.03, 2.04, 2.11, 2.73], "Ca": [3.07, 3.08, 3.11]}, "guest_off_its_site_Å": 1.94, "largest_move_of_a_host_atom_Å": 1.13, "the_cell's_moment_μB": 0, "highest_filled_orbital": {"eV": -0.23, "percent_on_the_guest": 0}, "lowest_empty_orbital": {"eV": 4.48, "percent_on_the_guest": 55}}, "+3": {"nearest_atoms_Å": {"F": [1.86, 1.88, 1.89, 1.94, 2.98, 3.03, 3.09], "Ca": [2.57, 3.08, 3.12]}, "guest_off_its_site_Å": 1.79, "largest_move_of_a_host_atom_Å": 1.77, "the_cell's_moment_μB": 0, "highest_filled_orbital": {"eV": 1.07, "percent_on_the_guest": 60}, "lowest_empty_orbital": {"eV": 5.23, "percent_on_the_guest": 56}}, "+2": {"nearest_atoms_Å": {"F": [1.88, 1.89, 2.58, 2.59, 2.83, 2.87], "Ca": [2.69, 2.71, 2.73, 2.74]}, "guest_off_its_site_Å": 0.04, "largest_move_of_a_host_atom_Å": 0.86, "the_cell's_moment_μB": 1, "moment_on_the_guest_μB": 0.5, "highest_filled_orbital": {"eV": 1.48, "percent_on_the_guest": 60}, "lowest_empty_orbital": {"eV": 2.86, "percent_on_the_guest": 63}}, "+1": {"nearest_atoms_Å": {"F": [1.93, 2.09, 2.86, 2.86, 2.87, 2.88], "Ca": [2.6, 2.61, 2.65, 2.66]}, "guest_off_its_site_Å": 0.06, "largest_move_of_a_host_atom_Å": 0.85, "the_cell's_moment_μB": 0, "highest_filled_orbital": {"eV": 2.15, "percent_on_the_guest": 65}, "lowest_empty_orbital": {"eV": 5.3, "percent_on_the_guest": 58}}, "0": {"nearest_atoms_Å": {"Ca": [2.58, 2.59, 2.59, 2.61], "F": [2.67, 2.67, 2.84, 2.87, 2.88, 2.88]}, "guest_off_its_site_Å": 0.02, "largest_move_of_a_host_atom_Å": 0.25, "the_cell's_moment_μB": 1, "moment_on_the_guest_μB": 0.51, "highest_filled_orbital": {"eV": 2.49, "percent_on_the_guest": 71}, "lowest_empty_orbital": {"eV": 3.82, "percent_on_the_guest": 70}}, "-1": {"nearest_atoms_Å": {"Ca": [2.49, 2.5, 2.5, 2.5], "F": [2.89, 2.9, 2.92, 2.93, 2.93, 2.93]}, "guest_off_its_site_Å": 0.0, "largest_move_of_a_host_atom_Å": 0.21, "the_cell's_moment_μB": 0, "highest_filled_orbital": {"eV": 3.52, "percent_on_the_guest": 72}, "lowest_empty_orbital": {"eV": 8.72, "percent_on_the_guest": 1}}}}, "HSE06": {"moments_and_shares": "Hirshfeld's and Voronoi's, in our DFT code", "nearest_atoms_of_the_replaced_atom_Å": {"Ca": [2.35, 2.35, 2.35, 2.35], "F": [2.72, 2.72, 2.72, 2.72, 2.72, 2.72]}, "by_charge": {"+5": {"nearest_atoms_Å": {"F": [1.61, 1.64, 1.64, 2.01, 2.02, 2.14, 2.77], "Ca": [3.08, 3.09, 3.13]}, "guest_off_its_site_Å": 1.89, "largest_move_of_a_host_atom_Å": 1.14, "the_cell's_moment_μB": 0, "highest_filled_orbital": {"eV": -0.17, "percent_on_the_guest": 15}, "lowest_empty_orbital": {"eV": 6.49, "percent_on_the_guest": 49}}, "+3": {"nearest_atoms_Å": {"F": [1.81, 1.84, 1.86, 1.92, 2.99, 3.05, 3.09], "Ca": [2.57, 3.09, 3.13]}, "guest_off_its_site_Å": 1.8, "largest_move_of_a_host_atom_Å": 1.81, "the_cell's_moment_μB": 0, "highest_filled_orbital": {"eV": 1.63, "percent_on_the_guest": 61}, "lowest_empty_orbital": {"eV": 7.46, "percent_on_the_guest": 48}}, "+1": {"nearest_atoms_Å": {"F": [1.89, 2.09, 2.86, 2.87, 2.88, 2.88], "Ca": [2.61, 2.62, 2.65, 2.66]}, "guest_off_its_site_Å": 0.04, "largest_move_of_a_host_atom_Å": 0.87, "the_cell's_moment_μB": 0, "highest_filled_orbital": {"eV": 2.66, "percent_on_the_guest": 68}, "lowest_empty_orbital": {"eV": 7.35, "percent_on_the_guest": 52}}, "0": {"nearest_atoms_Å": {"Ca": [2.59, 2.6, 2.6, 2.61], "F": [2.67, 2.67, 2.86, 2.88, 2.9, 2.9]}, "guest_off_its_site_Å": 0.01, "largest_move_of_a_host_atom_Å": 0.26, "the_cell's_moment_μB": 1, "moment_on_the_guest_μB": 0.72, "highest_filled_orbital": {"eV": 2.93, "percent_on_the_guest": 73}, "lowest_empty_orbital": {"eV": 5.23, "percent_on_the_guest": 70}}, "-1": {"nearest_atoms_Å": {"Ca": [2.49, 2.51, 2.52, 2.52], "F": [2.91, 2.91, 2.95, 2.95, 2.96, 2.96]}, "guest_off_its_site_Å": 0.01, "largest_move_of_a_host_atom_Å": 0.24, "the_cell's_moment_μB": 0, "highest_filled_orbital": {"eV": 4.02, "percent_on_the_guest": 72}, "lowest_empty_orbital": {"eV": 10.14, "percent_on_the_guest": 1}}}}, "DD-RSH-CAM": {"moments_and_shares": "Hirshfeld's and Voronoi's, in our DFT code", "nearest_atoms_of_the_replaced_atom_Å": {"Ca": [2.35, 2.35, 2.35, 2.35], "F": [2.72, 2.72, 2.72, 2.72, 2.72, 2.72]}, "by_charge": {"+5": {"nearest_atoms_Å": {"F": [1.55, 1.57, 1.57, 2.0, 2.01, 2.19, 2.79], "Ca": [3.09, 3.1, 3.13]}, "guest_off_its_site_Å": 1.88, "largest_move_of_a_host_atom_Å": 1.16, "the_cell's_moment_μB": 0, "highest_filled_orbital": {"eV": 0.51, "percent_on_the_guest": 26}, "lowest_empty_orbital": {"eV": 11.29, "percent_on_the_guest": 49}}, "+3": {"nearest_atoms_Å": {"F": [1.65, 1.77, 1.83, 2.17, 3.0, 3.03, 3.05], "Ca": [2.59, 3.09, 3.16]}, "guest_off_its_site_Å": 1.82, "largest_move_of_a_host_atom_Å": 1.76, "the_cell's_moment_μB": 0, "highest_filled_orbital": {"eV": 2.49, "percent_on_the_guest": 65}, "lowest_empty_orbital": {"eV": 11.98, "percent_on_the_guest": 46}}, "+1": {"nearest_atoms_Å": {"F": [1.72, 2.44, 2.87, 2.87, 2.89, 2.91], "Ca": [2.65, 2.65, 2.65, 2.66]}, "guest_off_its_site_Å": 0.07, "largest_move_of_a_host_atom_Å": 0.94, "the_cell's_moment_μB": 0, "highest_filled_orbital": {"eV": 3.62, "percent_on_the_guest": 72}, "lowest_empty_orbital": {"eV": 11.56, "percent_on_the_guest": 52}}, "0": {"nearest_atoms_Å": {"Ca": [2.61, 2.61, 2.61, 2.61], "F": [2.7, 2.7, 2.86, 2.89, 2.9, 2.91]}, "guest_off_its_site_Å": 0.01, "largest_move_of_a_host_atom_Å": 0.26, "the_cell's_moment_μB": 1, "moment_on_the_guest_μB": 0.76, "highest_filled_orbital": {"eV": 4.07, "percent_on_the_guest": 76}, "lowest_empty_orbital": {"eV": 9.39, "percent_on_the_guest": 71}}, "-1": {"nearest_atoms_Å": {"Ca": [2.52, 2.52, 2.52, 2.53], "F": [2.92, 2.92, 2.96, 2.96, 2.97, 2.97]}, "guest_off_its_site_Å": 0.0, "largest_move_of_a_host_atom_Å": 0.25, "the_cell's_moment_μB": 0, "highest_filled_orbital": {"eV": 5.37, "percent_on_the_guest": 74}, "lowest_empty_orbital": {"eV": 14.06, "percent_on_the_guest": 1}}}}}, "structure": {"host": {"relaxed_in": "r²SCAN", "relaxed_by": "our DFT code", "cell": {"a": 5.438}, "sites": [["Ca", "4a", 0, 0, 0], ["F", "8c", 0.25, 0.25, 0.25]], "starting_structure": "a measured one from the Crystallography Open Database"}, "defect_in_r²SCAN": {"supercell_vectors_Å": [[-2.719, 5.438, 8.157], [8.157, 5.438, 2.719], [-8.157, 5.438, -2.719]], "the_16_nearest_atoms_from_the_guest_by_charge_Å": {"+5": [["F", -1.11, 0.48, -1.12], ["F", 0.53, -1.12, -1.11], ["F", -1.11, -1.14, 0.52], ["F", 1.19, 1.26, -1.06], ["F", -1.08, 1.26, 1.18], ["F", 1.27, -1.11, 1.26], ["F", 1.56, 1.62, 1.55], ["Ca", 0.34, 0.33, -3.04], ["Ca", -3.05, 0.33, 0.28], ["Ca", 0.33, 0.36, 3.07], ["Ca", 3.09, 0.37, 0.35], ["Ca", 0.35, -3.1, 0.27], ["Ca", 0.36, 3.22, 0.28], ["F", -3.69, -1.14, -1.21], ["F", -1.12, -1.14, -3.72], ["F", -1.12, -3.88, -1.17]], "+3": [["F", -0.22, 1.37, -1.23], ["F", -0.59, 1.25, 1.28], ["F", 0.58, -1.26, -1.28], ["F", -0.24, -1.33, 1.38], ["Ca", -2.55, 0.24, 0.18], ["F", 2.34, -1.3, 1.3], ["F", 2.35, 1.38, -1.32], ["Ca", 1.05, 0.09, 2.9], ["F", 2.25, 1.51, 1.49], ["Ca", 1.08, 0.29, -2.92], ["Ca", 1.07, -2.96, 0.23], ["Ca", 1.11, 2.98, 0.08], ["F", -3.03, -1.25, -1.31], ["Ca", 3.7, 0.23, 0.21], ["F", -3.2, -1.27, 1.56], ["F", -3.14, 1.62, -1.34]], "+2": [["F", -0.03, 0.01, 1.88], ["F", 0.04, 0.01, -1.89], ["F", -2.58, 0.02, 0.01], ["F", 2.59, 0.02, 0.03], ["Ca", -1.57, -1.69, -1.4], ["Ca", 1.57, -1.68, 1.44], ["Ca", 1.58, 1.73, -1.4], ["Ca", -1.57, 1.73, 1.44], ["F", 0.0, -2.83, 0.02], ["F", 0.0, 2.87, 0.02], ["F", -2.58, -0.05, -2.72], ["F", 2.58, -0.05, 2.76], ["F", 2.67, 0.14, -2.67], ["F", -2.66, 0.14, 2.72], ["F", -0.02, -2.68, -2.72], ["F", 0.02, -2.67, 2.76]], "+1": [["F", -0.02, -0.01, 1.93], ["F", 0.03, -0.02, -2.09], ["Ca", 1.58, 1.58, -1.33], ["Ca", -1.56, -1.61, -1.34], ["Ca", 1.58, -1.61, 1.4], ["Ca", -1.58, 1.61, 1.41], ["F", -2.86, 0.0, 0.07], ["F", -0.01, 2.86, 0.07], ["F", 2.87, -0.03, 0.08], ["F", 0.01, -2.88, 0.06], ["F", -2.65, -0.06, -2.68], ["F", 2.73, 0.07, -2.65], ["F", 0.07, 2.7, -2.68], ["F", -0.03, -2.72, -2.67], ["F", 2.61, -0.05, 2.81], ["F", -2.66, 0.08, 2.78]], "0": [["Ca", -1.5, 1.52, 1.44], ["Ca", 1.51, 1.52, -1.46], ["Ca", -1.5, -1.54, -1.44], ["Ca", 1.53, -1.55, 1.43], ["F", 0.01, 0.0, 2.67], ["F", 0.01, 0.0, -2.67], ["F", 0.01, 2.84, -0.01], ["F", -2.87, -0.04, -0.01], ["F", 0.01, -2.88, -0.01], ["F", 2.88, -0.06, 0.01], ["F", -2.74, 0.03, 2.71], ["F", -2.7, -0.06, -2.75], ["F", 2.75, 0.02, -2.71], ["F", 2.72, -0.06, 2.74], ["F", 0.04, -2.76, 2.72], ["F", -0.02, -2.75, -2.73]], "-1": [["Ca", -1.43, 1.45, 1.43], ["Ca", -1.43, -1.46, -1.44], ["Ca", 1.44, -1.45, 1.44], ["Ca", 1.44, 1.45, -1.44], ["F", 0.0, 2.89, 0.0], ["F", 0.0, -2.9, 0.0], ["F", -2.92, -0.01, 0.0], ["F", 0.01, 0.0, 2.93], ["F", 2.93, -0.02, 0.0], ["F", 0.01, 0.01, -2.93], ["F", -2.74, 0.02, 2.73], ["F", -2.73, -0.02, -2.75], ["F", -2.73, 2.75, 0.0], ["F", 2.74, 2.74, -0.01], ["F", 0.01, -2.75, 2.73], ["F", 2.74, -0.02, 2.75]]}}}, "notes": {"on all the methods": ["Charges from +5 to −1 were calculated, in a supercell of 60 atoms whose images lie 10.2 Å apart. There, at one mean-value k-point, away from Γ, VASP relaxed 108 defect structures with PBEsol, and then, with r²SCAN, the best at each charge that the defect held. A relaxation stops, often at its first step in the second functional, once it is predicted to gain under 4 meV more in the first or 8 meV in the second (16 after its first step), and that gain is counted. One that runs out of steps may have up to 50 meV left. The size correction (after Kumagai and Oba) uses a static permittivity of 7.2. Of the structures in PBEsol, 68 began from random distortions, at charges of +5, +4, +3, +2, +1, 0 and −1. Where PBEsol left other forms near the best there, the lowest few were relaxed in r²SCAN too. Last, 18 in PBEsol began from the best structure of a nearby charge. That stage found no clearly lower state that is counted. Since the first supercell's size can decide between close structures, two more of them, at charges of +3 and +2, were relaxed in r²SCAN in a larger one too. No clearly lower state came of that.", "No charge more positive than +5 was calculated, though it may reach one, so a level may be missing, and the formation energy too high.", "Only the nearest neighbours are listed, so longer bonds may be left out.", "Every value leaves out spin–orbit coupling, which in r²SCAN hardly changes the host's gap.", "The host was relaxed with its symmetry kept. On a coarser k-mesh that both codes took, VASP's gap with the supercell's PAW files differs from our DFT code's in HSE06 by −0.006 eV (−0.1%), and in DD-RSH-CAM by −0.030 eV (−0.2%).", "DD-RSH-CAM's share of exact exchange comes from the electronic permittivity in r²SCAN, and wasn't made self-consistent. Fitted to the screening in the random-phase approximation on r²SCAN's bands, its inverse range is 1.51 Å⁻¹.", "The search can still miss a lower structure. In 91 settled defects of a random sample, twelve further random starting structures at each charge that they held lowered the least energy at some Fermi level by over 0.1 eV in 11, in r²SCAN's first supercell. The median of those falls was 0.4 eV (17% of the gap), and the largest 1.9 eV. Counting unstable charges too, 27 of 424 states fell by over 0.1 eV. This record's values include no such further random structures.", "To scale any error here, 0.1 eV is 1.1% of this crystal's gap in HSE06. The tests and other runs of ours that the methods' notes cite mostly used earlier builds of the programs."], "on r²SCAN": ["Aligned by the mean electrostatic potential, HSE06's valence-band top lies 1.04 eV below r²SCAN's, and its conduction-band bottom 0.37 eV above r²SCAN's, whose gap is 8.04 eV with the supercell's settings. Unless it is said below, a deep level stays put while those edges move, so its depth changes by that edge's shift.", "With r²SCAN, VASP also relaxed the states that are stable or nearly so in a larger supercell, of 117 atoms whose images lie 12.8 Å apart, and corrected them likewise. That changed their energies by +0.36 eV at +5, +0.26 eV at +4, +0.08 eV at +3, +0.04 eV at +2, −0.04 eV at +1, −0.04 eV at 0 and 0.00 eV at −1. The results include those changes, while the structures and the relaxation that follows a capture are the first cell's. Any other charge takes the change of the nearest one that was repeated. Counting from the valence-band top, the first cell alone gave (+5/+3) at 1.18 eV; (+3/+2) at 2.47 eV; (+2/+1) at 2.69 eV; (+1/0) at 3.67 eV; (0/−1) at 4.79 eV. A still larger cell might move (+5/+3) by up to as much again, either way.", "The level (+5/+3) takes more than one electron at once (negative U), and there the charge +4 lies 0.11 eV higher.", "At a charge of −1, it has 4 Ca at 2.50 Å and 6 F at 2.89 to 2.93 Å, where F had 4 Ca at 2.35 Å and 6 F at 2.72 Å. At a charge of 0, with one unpaired electron and 76% of the atoms' spin on one S, it has 4 Ca at 2.58 to 2.61 Å and 6 F at 2.67 to 2.88 Å, where F had 4 Ca at 2.35 Å and 6 F at 2.72 Å. At a charge of +1, it has 6 F at 1.93 to 2.88 Å, where F had 4 Ca at 2.35 Å and 6 F at 2.72 Å (of which 4 Ca are now 2.60 to 2.66 Å away), and one F atom has moved 0.8 Å towards the defect's site. At a charge of +2, with one unpaired electron and 67% of the atoms' spin on one S, it has 6 F at 1.88 to 2.87 Å, where F had 4 Ca at 2.35 Å and 6 F at 2.72 Å (of which 4 Ca are now 2.69 to 2.74 Å away), and 2 F atoms have moved 0.8 to 0.9 Å towards the defect's site. At a charge of +3, it has 4 F at 1.86 to 1.94 Å, where F had 4 Ca at 2.35 Å and 6 F at 2.72 Å (of which 4 Ca are now 2.57 to 4.13 Å away and 3 F are now 3.53 to 4.14 Å away), and lies 1.8 Å off the site, and one F atom has moved 1.8 Å towards the defect's site.", "At a charge of −1 the defect can capture a hole from the valence-band top, which frees 4.84 eV. The atoms then move, by 2.5 amu^½ Å in mass-weighted distance, and give 1.42 eV to phonons, so the emission peaks at 3.42 eV. Of that relaxation, 0.67 eV is the correction for the cell's size, mostly for the ions' polarisation beyond it. The motion and its forces are only those within the cell. By the forces that set off that motion, the phonons' mean energy is 46 meV, and so the Huang–Rhys factor is 31. That makes the band 0.60 eV wide at half its height in the cold, and 0.71 eV at 300 K. The two states' parabolas cross 2.1 eV up, which is the classical barrier to capture without light. Any error in HSE06's gap passes into these energies. Stiff modes rule the phonons' mean energy, so the Huang–Rhys factor is a lower bound. The hole is taken from its band's edge, though by this method it first traps itself in this crystal, by 1.76 eV, which would lower the zero-phonon line by as much. In our tests of an earlier version of this method in GaN, emission peaks were 0.15 to 0.9 eV too low, or 4 to 26% of its gap.", "At a charge of +5 the correction for the cell's size is 7.3 eV. It takes the charge as a point, and hasn't been tested here at so high a charge, so what rests on that state is less sure than usual.", "F₂ is taken as no richer than at 1000 K and 1 bar, and all else is at 0 K. With the Fermi level less than 1.71 eV above the valence-band top, or less than 1.03 eV below the conduction-band bottom, its energy is below zero, so it would form until it had pushed the Fermi level back.", "The size correction reaches 7.3 eV in the first supercell, so the energy at a charge of +5, +4 and +3 is less sure. The level (+5/+3) lies inside r²SCAN's own valence band, and would leave the gap if it moved with that edge to HSE06's. By this method, the last hole at a charge of +5 is bound hardly more deeply, if at all, than one that traps itself in the perfect crystal, which gains 1.76 eV with its self-interaction avoided. So it may belong or pass to the host, and that charge may not be stable. The charge +2 is stable by only 0.08 eV, which is within this method's error, so it may not be stable at all. Its structure at a charge of +5 isn't described here, and may differ by bonds that are broken or made. HSE06 often makes so wide a gap too narrow, by a few tenths of an eV or, in the widest, by over 2 eV, so levels may lie further from one edge or both than is given, and one just inside the true gap may be missed. The edges' error also passes into the formation energies of charged states, and of those with a shallow or localised carrier.", "The chemical potentials rest on energies at 0 K in r²SCAN, by our DFT code, of the elements, the host and any competing phases, each relaxed within its symmetry and searched for lower magnetic states in small cells. Those phases were picked from lists of known and predicted crystals by earlier calculations and learned potentials' estimates, so one may have been missed. Unmeasured cells that seem to be only the host with a little of the guest weren't counted."], "on HSE06": ["Our DFT code then relaxed the perfect cell and ten of the defect's structures in HSE06, on the same lattice. The perfect cell's atoms hardly moved. The valence-band top is the perfect cell's highest level, moved by HSE06's step from its k-point to the true top, and the gap of 9.4 eV is HSE06's by our DFT code.", "At each structure's end our DFT code searched for a lower electronic state, with the net spin free. The atoms were held in that search, so it can miss a state that is lower only once they have moved. For the states that count it found none more than 0.03 eV lower.", "At a charge of +4 the defect was also relaxed from the structure and spin that it has in DD-RSH-CAM, which gave no clearly lower state that it holds tightly. At a charge of +3 the defect was also relaxed from the structure and spin that it has in DD-RSH-CAM, which gave no clearly lower state that it holds tightly. At a charge of +1 the defect was also relaxed from the structure and spin that it has in DD-RSH-CAM, which gave no clearly lower state that it holds tightly.", "With r²SCAN, VASP also relaxed the states that are stable or nearly so in a larger supercell, of 117 atoms whose images lie 12.8 Å apart, and corrected them likewise. That changed their energies by +0.36 eV at +5, +0.26 eV at +4, +0.08 eV at +3, +0.04 eV at +2, −0.04 eV at +1, −0.04 eV at 0 and 0.00 eV at −1. HSE06 wasn't run in that cell, and its energies at those charges are given the same changes. A still larger cell might move a level by up to as much again, either way. Any other charge takes the change of the nearest one that was repeated.", "As the Fermi level rises through the gap, the defect's charge goes from +5 to +3, then +1, then 0, then −1. (+5/+3) lies 1.19 eV above the valence-band top and 8.26 eV below the conduction-band bottom. It takes more than one electron at once (negative U), and there the charge +4 lies 0.30 eV higher. (+3/+1) lies 2.66 eV above the valence-band top and 6.79 eV below the conduction-band bottom. It takes more than one electron at once, but there the charge +2 lies 0.10 eV higher, so near that a negative U isn't shown. (+1/0) lies 3.95 eV above the valence-band top and 5.49 eV below the conduction-band bottom. (0/−1) lies 4.78 eV above the valence-band top and 4.66 eV below the conduction-band bottom.", "Counting from the valence-band top, the study from r²SCAN's energies, in the same gap, has (+5/+3) at 1.04 eV; (+3/+2) at 2.44 eV; (+2/+1) at 2.61 eV; (+1/0) at 3.66 eV; (0/−1) at 4.84 eV.", "At a charge of −1, it has 4 Ca at 2.49 to 2.52 Å and 6 F at 2.91 to 2.96 Å, where F had 4 Ca at 2.35 Å and 6 F at 2.72 Å. At a charge of 0, with one unpaired electron and 72% of the atoms' spin on one S, it has 4 Ca at 2.60 Å and 6 F at 2.67 to 2.90 Å, where F had 4 Ca at 2.35 Å and 6 F at 2.72 Å. At a charge of +1, it has 6 F at 1.89 to 2.88 Å, where F had 4 Ca at 2.35 Å and 6 F at 2.72 Å (of which 4 Ca are now 2.61 to 2.66 Å away), and one F atom has moved 0.9 Å towards the defect's site. At a charge of +3, it has 4 F at 1.81 to 1.92 Å, where F had 4 Ca at 2.35 Å and 6 F at 2.72 Å (of which 4 Ca are now 2.57 to 4.14 Å away and 3 F are now 3.50 to 4.15 Å away), and lies 1.8 Å off the site, and one F atom has moved 1.8 Å towards the defect's site. At a charge of +5, it has 3 F at 1.61 to 1.64 Å, where F had 4 Ca at 2.35 Å and 6 F at 2.72 Å (of which 4 Ca are now 3.08 to 4.44 Å away and 3 F are now 3.99 to 4.17 Å away), and lies 1.9 Å off the site, and 3 F atoms have moved 1.1 Å towards the defect's site.", "The defect's own relaxation in HSE06 gained 0.07 eV at +5, 0.07 eV at +4, 0.03 eV at +3, 0.03 eV at +2, 0.03 eV at +1, 0.01 eV at 0 and 0.01 eV at −1.", "At a charge of −1 the defect can capture a hole from the valence-band top, which frees 4.78 eV. The atoms then move, by 2.7 amu^½ Å in mass-weighted distance, and give 1.46 eV to phonons, so the emission peaks at 3.32 eV. Of that relaxation, 0.68 eV is the correction for the cell's size, mostly for the ions' polarisation beyond it. The motion and its forces are only those within the cell. By the forces that set off that motion, the phonons' mean energy is 47 meV, and so the Huang–Rhys factor is 31. That makes the band 0.61 eV wide at half its height in the cold, and 0.73 eV at 300 K. The two states' parabolas cross 1.9 eV up, which is the classical barrier to capture without light. Any error in HSE06's gap passes into these energies. Stiff modes rule the phonons' mean energy, so the Huang–Rhys factor is a lower bound. This hybrid's light, as it's calculated here, wasn't checked against measurement.", "At a charge of +5 the correction for the cell's size is 6.2 eV. It takes the charge as a point, and hasn't been tested here at so high a charge, so what rests on that state is less sure than usual.", "In the study in r²SCAN, the last hole at a charge of +5 is bound hardly more deeply, if at all, than one that traps itself in the perfect crystal, which gains 1.76 eV with its self-interaction avoided. So it may belong or pass to the host, and that charge may not be stable. HSE06 often makes so wide a gap too narrow, by a few tenths of an eV or, in the widest, by over 2 eV, so levels may lie further from one edge or both than is given, and one just inside the true gap may be missed."], "on DD-RSH-CAM": ["Our DFT code then relaxed the perfect cell and ten of the defect's structures in DD-RSH-CAM, on the same lattice. The perfect cell's atoms hardly moved. The valence-band top is the perfect cell's highest level, moved by DD-RSH-CAM's step from its k-point to the true top, and the gap of 13.3 eV is DD-RSH-CAM's by our DFT code. DD-RSH-CAM's share of exact exchange falls from 100% at short range to 46% at long range, which is the inverse of the crystal's electronic permittivity, and is half way between at 0.3 Å.", "At each structure's end our DFT code searched for a lower electronic state, with the net spin free. The atoms were held in that search, so it can miss a state that is lower only once they have moved. For the states that count it found none more than 0.03 eV lower.", "At a charge of +4 the defect was also relaxed from the structure and spin that it has in HSE06, which gave the state that counts, whose gain on relaxing is from there. At a charge of +3 the defect was also relaxed from the structure and spin that it has in HSE06, which gave no clearly lower state that it holds tightly. At a charge of +1 the defect was also relaxed from the structure and spin that it has in HSE06, which gave no clearly lower state that it holds tightly.", "With r²SCAN, VASP also relaxed the states that are stable or nearly so in a larger supercell, of 117 atoms whose images lie 12.8 Å apart, and corrected them likewise. That changed their energies by +0.36 eV at +5, +0.26 eV at +4, +0.08 eV at +3, +0.04 eV at +2, −0.04 eV at +1, −0.04 eV at 0 and 0.00 eV at −1. DD-RSH-CAM wasn't run in that cell, and its energies at those charges are given the same changes. A still larger cell might move a level by up to as much again, either way. Any other charge takes the change of the nearest one that was repeated.", "As the Fermi level rises through the gap, the defect's charge goes from +5 to +3, then +1, then 0, then −1. (+5/+3) lies 3.98 eV above the valence-band top and 9.36 eV below the conduction-band bottom. It takes more than one electron at once (negative U), and there the charge +4 lies 0.44 eV higher. (+3/+1) lies 5.32 eV above the valence-band top and 8.02 eV below the conduction-band bottom. It takes more than one electron at once (negative U), and there the charge +2 lies 0.20 eV higher. (+1/0) lies 6.58 eV above the valence-band top and 6.76 eV below the conduction-band bottom. (0/−1) lies 7.58 eV above the valence-band top and 5.76 eV below the conduction-band bottom.", "Counting from the valence-band top, the study from r²SCAN's energies, in HSE06's gap of 9.4 eV, has (+5/+3) at 1.04 eV; (+3/+2) at 2.44 eV; (+2/+1) at 2.61 eV; (+1/0) at 3.66 eV; (0/−1) at 4.84 eV. That puts (+5/+3) 8.41 eV, (+3/+2) 7.01 eV, (+2/+1) 6.84 eV, (+1/0) 5.79 eV and (0/−1) 4.61 eV below HSE06's conduction-band bottom.", "At a charge of −1, it has 4 Ca at 2.52 Å and 6 F at 2.92 to 2.97 Å, where F had 4 Ca at 2.35 Å and 6 F at 2.72 Å. At a charge of 0, with one unpaired electron and 75% of the atoms' spin on one S, it has 4 Ca at 2.61 Å and 6 F at 2.70 to 2.91 Å, where F had 4 Ca at 2.35 Å and 6 F at 2.72 Å. At a charge of +1, it has 6 F at 1.72 to 2.91 Å, where F had 4 Ca at 2.35 Å and 6 F at 2.72 Å (of which 4 Ca are now 2.65 Å away), and one F atom has moved 0.9 Å towards the defect's site. At a charge of +3, it has 4 F at 1.65 to 2.17 Å, where F had 4 Ca at 2.35 Å and 6 F at 2.72 Å (of which 4 Ca are now 2.59 to 4.20 Å away and 3 F are now 3.56 to 4.19 Å away), and lies 1.8 Å off the site, and one F atom has moved 1.8 Å towards the defect's site. At a charge of +5, it has 3 F at 1.56 Å, where F had 4 Ca at 2.35 Å and 6 F at 2.72 Å (of which 4 Ca are now 3.09 to 4.44 Å away and 3 F are now 3.96 to 4.14 Å away), and lies 1.9 Å off the site, and 3 F atoms have moved 1.1 to 1.2 Å towards the defect's site.", "The defect's own relaxation in DD-RSH-CAM gained 0.47 eV at +5, 0.22 eV at +4, 0.28 eV at +3, 0.12 eV at +2, 0.16 eV at +1, 0.04 eV at 0 and 0.04 eV at −1.", "At a charge of −1 the defect can capture a hole from the valence-band top, which frees 7.58 eV. The atoms then move, by 2.5 amu^½ Å in mass-weighted distance, and give 1.48 eV to phonons, so the emission peaks at 6.10 eV. Of that relaxation, 0.70 eV is the correction for the cell's size, mostly for the ions' polarisation beyond it. The motion and its forces are only those within the cell. By the forces that set off that motion, the phonons' mean energy is 49 meV, and so the Huang–Rhys factor is 30. That makes the band 0.63 eV wide at half its height in the cold, and 0.74 eV at 300 K. The two states' parabolas cross 6.3 eV up, which is the classical barrier to capture without light. Any error in DD-RSH-CAM's gap passes into these energies. Stiff modes rule the phonons' mean energy, so the Huang–Rhys factor is a lower bound. This hybrid's light, as it's calculated here, wasn't checked against measurement.", "At a charge of +5 the correction for the cell's size is 6.4 eV. It takes the charge as a point, and hasn't been tested here at so high a charge, so what rests on that state is less sure than usual.", "In the study in r²SCAN, the last hole at a charge of +5 is bound hardly more deeply, if at all, than one that traps itself in the perfect crystal, which gains 1.76 eV with its self-interaction avoided. So it may belong or pass to the host, and that charge may not be stable. In our tests on seven alkali halides, DD-RSH-CAM's gap was within 0.45 eV of the measured one in five, and 0.8 and 1.3 eV too wide in the two fluorides. So this gap may be too wide, and levels may lie nearer one edge or both than is given."]}, "run_times": ["HSE06 single point, with a search for lower states, in our DFT code, 2 runs (60 atoms): 194 to 785 s each on 8 vCPUs (AMD EPYC, Intel Xeon).", "HSE06 relaxation, with a search for lower states, in our DFT code, 11 runs (60 atoms): 82 to 1,884 s each on 8 vCPUs (AMD EPYC, Intel Xeon).", "HSE06 band edges of the host in our DFT code (3 atoms): 7 s on 16 vCPUs (AMD EPYC).", "DD-RSH-CAM single point, with a search for lower states, in our DFT code, 2 runs (60 atoms): 270 to 723 s each on 8 vCPUs (AMD EPYC).", "DD-RSH-CAM relaxation, with a search for lower states, in our DFT code, 12 runs (60 atoms): 139 to 4,377 s each on 8 vCPUs (AMD EPYC, Intel Xeon).", "DD-RSH-CAM band edges of the host in our DFT code (3 atoms): 8 s on 16 vCPUs (AMD EPYC).", "HSE06 single point of a reference in our DFT code, 2 runs (2 to 32 atoms): 5 to 114 s each on 8 vCPUs (AMD EPYC).", "r²SCAN single point, with a search for lower states, in our DFT code, 7 runs (60 atoms): 28 to 101 s each on 8 vCPUs (AMD EPYC, Intel Xeon).", "r²SCAN single point of a reference in our DFT code, 2 runs (2 to 32 atoms): 5 to 18 s each on 8 vCPUs (AMD EPYC, Intel Xeon).", "G₀W₀ of the host in our DFT code (3 atoms): 6 s on 16 vCPUs (AMD EPYC).", "G₀W₀ of a doped supercell in our DFT code, 4 runs (60 atoms): 48 to 140 s each on 16 vCPUs (AMD EPYC, Intel Xeon)."]}